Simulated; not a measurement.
{"formula": "CoAgSn4", "space_group": "C2/c", "property": "orbital make-up of the electronic states", "method": {"name": "r²SCAN, with Löwdin's projections of the states", "program": "our DFT code", "known_error": "In our tests on 61 crystals, our DFT code and VASP agreed within 0.05 eV on a centre and 1 point on a share nine times in ten, but another choice of orbitals often changes a share by 10 to 60% of itself, and typically moves a centre by 0.1 eV, or by 0.3 for an early metal's d and 0.7 for a metal's p."}, "notes": ["Our DFT code projects the states on free atoms' orbitals, made orthogonal by Löwdin's method, and our own script averages over energy, so counts and shares are approximate.", "A shell's centre is the mean energy of the middle 80% of its filled states, over all its element's atoms, and its marks are the means around their 10% and 90% points. Its count includes its share of the bonds, so a formally empty shell has one too.", "Energies are from the Fermi level, and states are counted down to −12 eV, or −17 for Sn 5s and Sn 5p. A shell may have gaps between its marks, so its centre is a mean and needn't be a level. Weight in a distant band can pull a mark far out, and the centre too.", "Densities of states are of both spins, and are converged to about 5%, except beside narrow peaks and in dips. Those at the Fermi level are averaged over about 0.1 eV, so beside a steep edge they take in its tail.", "The rest of the states lies in shells that aren't named, such as most elements' outer s, or in no orbital, as between the atoms. Most metals' empty p shells aren't projected on, so their neighbours' counts and shares take in part of that weight.", "These states are calculated without spin–orbit coupling, which would split Sn 5p.", "The remaining notes are on the crystal's structure and ground state.", "r²SCAN puts the magnetic metals Cr, Fe and Co too low in energy beside many of their compounds, so one that has been made can seem unstable, most of all where that element is among its competing phases. r²SCAN puts grey tin, the reference for Sn, about 0.1 eV per atom too far below white tin, the metal (against the real difference in Mehl et al., arXiv:2010.07168). So a metal's formation energy can be about 0.1 eV too high for each Sn atom, as our fit to measured intermetallics also finds, with a wide scatter. That changes its energy above the hull only where elemental Sn is a competing phase.", "r²SCAN can give a metal moments that are too large, or that the real one lacks, and can choose the wrong order."], "caution": "The crystal's structure or ground state is in some doubt; see the notes after the results.", "values": {"filled_shells": {"Co 3d": {"electrons_per_atom": 8.0, "centre_eV": -1.82, "lower_mark_eV": -3.5, "upper_mark_eV": -0.6}, "Ag 4d": {"electrons_per_atom": 9.8, "centre_eV": -5.17, "lower_mark_eV": -6.0, "upper_mark_eV": -4.4}, "Sn 5s": {"electrons_per_atom": 1.6, "centre_eV": -6.99, "lower_mark_eV": -10.2, "upper_mark_eV": -2.0}, "Sn 5p": {"electrons_per_atom": 2.5, "centre_eV": -3.35, "lower_mark_eV": -8.2, "upper_mark_eV": -0.7}}, "states_at_the_fermi_level_per_eV_per_atom": 0.46, "mean_states_per_eV_per_atom_in_ranges_from_the_fermi_level": {"−1.5 to 0 eV": 0.7, "−0.3 to 0 eV": 0.45, "0 to 0.3 eV": 0.43, "0 to 1.5 eV": 0.45}, "shares_at_the_fermi_level_percent": {"Sn 5p": 49, "Co 3d": 31, "Sn 5s": 12, "Ag 4d": 3, "the rest": 5}, "states_at_the_fermi_level_per_eV_per_atom_of_its_element": {"Co 3d": 0.85, "Ag 4d": 0.077, "Sn 5s": 0.084, "Sn 5p": 0.34}}, "structure": {"cell": {"a": 8.674, "b": 14.948, "c": 5.485, "beta": 128.13}, "sites": [["Co", "4e", 0, -0.0105, 0.25], ["Ag", "4e", 0, 0.3019, 0.25], ["Sn", "8f", 0.1335, 0.1447, 0.6188], ["Sn", "8f", 0.1912, 0.4409, 0.6961]], "relaxed_in": "r²SCAN", "starting_structure": "a calculated one from the Alexandria database"}, "ground_state": {"method": "r²SCAN", "program": "our DFT code", "energy_above_hull_meV_per_atom": 149, "magnetic_order": "ferromagnetic", "kind_of_order_is_decided_in_this_method": false}, "notes_on_the_results": {"notes": ["Within 1.5 eV of the Fermi level the density of states, per eV and atom and averaged over about 0.1 eV, is highest (0.98) at −1.45 eV. Within 1.5 eV of the Fermi level it is lowest (0.40) at +0.35 eV.", "The remaining notes are on the crystal's structure and ground state.", "The crystal's relaxation moved far from the starting structure.", "The magnetic order is undecided, since the lowest states are too close to rank with confidence."]}, "run_times": {"this_property": ["Our DFT code, r²SCAN single point with density of states (12 atoms, 7×7×7 k-mesh, 13×13×13 k-mesh for the density of states, spin-polarised): 6.0 min on 16 vCPUs (AMD EPYC)."]}}